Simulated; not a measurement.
{"formula": "Rb2TlMn2F7", "space_group": "I4/mmm", "property": "orbital make-up of the electronic states", "method": {"name": "r²SCAN+U (U = 1.7 eV on Mn), with Löwdin's projections of the states", "program": "our DFT code", "known_error": "In our tests on eleven compounds of Cr to Ni, VASP's U, which acts on other orbitals than our DFT code's, gave the d states 1 to 9 points more of the valence edge, in one made the lowest empty state another band's, and moved the d states' centre up by up to 0.4 eV and the anion's p down by up to 0.6 in the five where those were compared, while another choice of orbitals often changes a share by 10 to 60% of itself."}, "notes": ["Our DFT code projects the states on free atoms' orbitals, made orthogonal by Löwdin's method, and our own script averages over energy, so counts and shares are approximate.", "A shell's centre is the mean energy of the middle 80% of its filled states, over all its element's atoms, and its marks are the means around their 10% and 90% points. Its count includes its share of the bonds, so a formally empty shell has one too.", "What a shell has below the lowest energy that is counted, as in the 2s bands of N, O and F, is left out, so its count can be short.", "Energies are from the valence-band top, and states are counted down to −12 eV, or −17 for Rb 4p and Tl 6s. A shell may have gaps between its marks, so its centre is a mean and needn't be a level. Weight in a distant band can pull a mark far out, and the centre too.", "The U lowers the filled states of the shell that it acts on and raises the empty ones, so these figures depend on its size.", "The shares of the highest filled and the lowest empty state are means over any states that are degenerate with them. Those within 0.3 eV can differ, since a flatter band nearby can outweigh that state.", "The rest of the states lies in shells that aren't named, such as most elements' outer s, or in no orbital, as between the atoms. Most metals' empty p shells aren't projected on, so their neighbours' counts and shares take in part of that weight.", "These states are calculated without spin–orbit coupling, which would split Rb 4p and Tl 6p.", "The remaining notes are on the crystal's structure and ground state.", "In our tests on five chlorides and bromides, the gap in r²SCAN with a U was up to 1.5 eV too narrow. We have tested no fluoride, whose gap may be several eV too narrow.", "With spin–orbit coupling a gap in r²SCAN+U is usually too narrow, so it needn't be nearer the real one than the gap without.", "r²SCAN+U can choose the wrong magnetic order, or give one to a crystal that really has none."], "structure": {"cell": {"a": 4.238, "c": 22.319}, "sites": [["Rb", "4e", 0, 0, 0.1855], ["Tl", "2a", 0, 0, 0], ["Mn", "4e", 0, 0, 0.4045], ["F", "2b", 0, 0, 0.5], ["F", "4e", 0, 0, 0.3103], ["F", "8g", 0, 0.5, 0.0953]], "relaxed_in": "r²SCAN+U (U = 1.7 eV on Mn)", "starting_structure": "a calculated one from the Alexandria database"}, "values": {"filled_shells": {"Rb 4p": {"electrons_per_atom": 6.0, "centre_eV": -9.67, "lower_mark_eV": -9.8, "upper_mark_eV": -9.5}, "Tl 6s": {"electrons_per_atom": 1.9, "centre_eV": -3.35, "lower_mark_eV": -5.8, "upper_mark_eV": -1.7}, "Tl 6p": {"electrons_per_atom": 0.4, "centre_eV": -4.47, "lower_mark_eV": -5.4, "upper_mark_eV": -2.9}, "Mn 3d": {"electrons_per_atom": 5.2, "centre_eV": -1.61, "lower_mark_eV": -4.9, "upper_mark_eV": -0.1}, "F 2p": {"electrons_per_atom": 5.7, "centre_eV": -3.88, "lower_mark_eV": -5.4, "upper_mark_eV": -2.5}}, "shares_within_0.3_eV_of_the_valence_band_top_percent": {"Mn 3d": 72, "F 2p": 25, "the rest": 3}, "shares_within_0.3_eV_of_the_conduction_band_bottom_percent": {"Tl 6p": 69, "F 2p": 7, "Mn 3d": 3, "Tl 6s": 1, "the rest": 21}, "shares_of_the_highest_filled_state_percent": {"Mn 3d": 69, "F 2p": 28, "the rest": 2}, "shares_of_the_lowest_empty_state_percent": {"Tl 6p": 76, "F 2p": 8, "Mn 3d": 3, "the rest": 14}}, "ground_state": {"method": "r²SCAN+U", "program": "our DFT code", "energy_above_hull_meV_per_atom": 22, "magnetic_order": "antiferromagnetic"}, "notes_on_the_results": {"notes": ["The highest energy at which Rb 4p holds most of the states is −9.48 eV, and the next band begins 3.30 eV above that."]}, "run_times": {"this_property": ["Our DFT code, r²SCAN+U single point with density of states (24 atoms, 5×5×5 k-mesh, 10×10×10 k-mesh for the density of states, spin-polarised): 4.4 min on 16 vCPUs (Intel Xeon)."]}}